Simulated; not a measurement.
{"formula": "CaNi4Sn2", "space_group": "I4/mcm", "property": "surface energy and work function", "of": {"face": "(1 0 1)", "termination": "Ni, with Sn at 0.73 Å beneath it as cut"}, "method": {"name": "r²SCAN on a slab", "program": "dft", "known_error": "In our r²SCAN tests, work functions were 0.2 eV too low on average and up to 0.7 (37 faces of 16 crystals), and five elements' mean surface energies within 21% of measurement; compounds' are untested."}, "notes": ["The slab has no spin, so any moment that Ni would take up at the face is left out.", "The surface stress is rough: in our test on one face of a metal, it went from 0.8 to 1.9 N/m with the mesh and the thickness.", "The cut breaks 19.2 Ni–Sn (2.53 to 2.62 Å), 9.6 Ca–Ni (3.03 Å), 9.6 Ca–Sn (3.47 Å), 9.6 Ni–Ni (2.56 to 2.75 Å) and 2.4 Ca–Ca (3.89 Å) bonds per nm², for the two new faces together.", "The slab is bare and stoichiometric. A learned potential (PET-OMat) chose its cut and starting positions, from which r²SCAN relaxed it. A reconstruction may have been missed, and no other thickness was tried.", "The values leave out spin–orbit coupling."], "structure": {"cell": {"a": 7.652, "c": 7.774}, "sites": [["Ca", "4a", 0, 0, 0.25], ["Ni", "16l", 0.1388, 0.6388, 0.1645], ["Sn", "8h", 0.341, 0.841, 0]], "relaxed_in": "r²SCAN", "starting_structure": "a calculated one from the Materials Project", "slab": {"atoms": 28, "thickness_A": 10.9, "surface_cell": {"a": 6.66, "b": 6.66, "gamma": 70.1}}}, "values": {"surface_energy_J_per_m2": 1.35, "work_function_eV": 3.95, "tensile_surface_stress_averaged_over_directions_N_per_m": 1.0, "outer_atoms_move_out_from_slab_middle_A": {"Ni": -0.31}}, "ground_state": {"method": "r²SCAN", "program": "dft", "energy_above_hull_meV_per_atom": 0, "magnetic_order": "none"}, "run_times": {"this_property": ["The learned potential PET-OMat, first guess at the structure, which DFT may not use (14 atoms): 9 s on 4 vCPUs (AMD EPYC).", "The learned potential PET-OMat, screening and relaxations of candidate slabs, 3 runs (at most 112 atoms): from 79 s (1 face) to 4.3 min (12 faces) on 16 vCPUs (AMD EPYC), summing to 7.6 min.", "r²SCAN relaxation in a fixed cell, 4 runs (cell with vacuum): from 47 s (28 atoms, 36 k-points, 4 steps) to 2.1 min (70 atoms, 15 k-points, 4 steps) on 16 vCPUs (Intel Xeon), summing to 4.9 min.", "r²SCAN single point, 7 runs: from 52 s (28 atoms, 81 k-points, cell with vacuum) to 3.2 min (70 atoms, 49 k-points, cell with vacuum) on 16 vCPUs (Intel Xeon), summing to 10 min.", "Together these used 6.1 vCPU-hours.", "These runs were for 4 cuts of its faces together."]}}